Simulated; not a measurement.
{"formula": "SrV2(P2O7)2", "space_group": "P-1", "property": "vacancy", "of": {"defect": "O vacancy", "site": ["O", "2i", 0.1976, 0.4432, 0.6507], "charge": 0}, "method": {"name": "r²SCAN+U (U = 1 eV on V) supercell, relaxed in a fixed cell", "program": "dft", "known_error": ""}, "notes": ["It is in a ferromagnetic supercell of 84 atoms that repeats every 10.2 Å.", "With a U, the energy of elemental O has a shift that is fitted to measured formation enthalpies.", "In the compound the chemical potential of O is at most its element's, and wherever it is lower, the vacancy costs less by as much.", "Only the neutral defect was calculated, though in a crystal with a gap a charged one may cost less.", "An element's sites are numbered in the order in which the structure lists them.", "The remaining notes are on the crystal's structure and ground state.", "In our tests on oxides, the gap in r²SCAN with a U missed measured ones by 0.5 eV on average, and was about as often too wide as too narrow.", "r²SCAN+U can choose the wrong magnetic order, or give one to a crystal that really has none."], "caution": "Some of these results are doubtful; see the notes after them.", "structure": {"cell": {"a": 4.815, "b": 7.141, "c": 7.882, "alpha": 89.67, "beta": 87.43, "gamma": 73.3}, "sites": [["Sr", "1a", 0, 0, 0], ["V", "1b", 0, 0, 0.5], ["V", "1e", 0.5, 0.5, 0], ["P", "2i", 0.0283, 0.384, 0.2472], ["P", "2i", 0.382, 0.2266, 0.7039], ["O", "2i", 0.085, 0.2012, 0.3507], ["O", "2i", 0.1202, 0.6482, 0.9152], ["O", "2i", 0.1773, 0.0977, 0.7096], ["O", "2i", 0.1976, 0.4432, 0.6507], ["O", "2i", 0.301, 0.4426, 0.2073], ["O", "2i", 0.3824, 0.8276, 0.4332], ["O", "2i", 0.4884, 0.237, 0.8841]], "relaxed_in": "r²SCAN+U (U = 1 eV on V)", "starting_structure": "a calculated one from the Materials Project"}, "values": {"formation_energy_with_its_atom_put_in_its_element_eV": 4.67, "element_as": "O₂'s fitted energy", "change_of_net_moment_muB": 0.0}, "ground_state": {"method": "r²SCAN+U", "program": "dft", "energy_above_hull_meV_per_atom": 0, "magnetic_order": "ferromagnetic", "kind_of_order_is_decided_in_this_method": false}, "notes_on_the_results": {"notes": ["Those differ slightly, which adds to the error of any difference between the runs, and can by itself fail a check.", "Of the sites that DFT relaxed, the cheapest is O4.", "Relaxing moves the nearest atoms: 2 P by 0.17 to 0.34 Å inwards. The distances that shorten by 0.4 Å or more, to under 3.6 Å, are 1 P–P from 2.93 to 2.37 Å, 1 O–P from 3.56 to 3.13 Å, 1 O–P from 3.98 to 3.40 Å and 1 O–P from 4.09 to 3.45 Å.", "The crystal's gap in r²SCAN+U is 1.57 eV, and the vacancy leaves no level deep in it, and no free electrons or holes. Its empty levels lie down to about 0.1 eV under the conduction band, and its filled levels lie in the valence band or near it, so any electrons that it frees lie that low, which doesn't rule out a deep donor.", "Taken as a simple anion's, the vacancy frees two electrons. A U can hold them on single atoms, so relaxations were started with them on chosen atoms, and with none chosen. In the lowest, no single atom with a U takes up much of them. Every start ended in that state. Other placements may be lower.", "A learned potential (PET-OMat) gave DFT its first guesses, and found no other low minimum by pushing the atoms around this vacancy. Also relaxed: O1, 0.01 eV higher (its largest move is P's 0.34 Å and its shortest new contact is P–V at 2.96 Å); O6, 0.04 eV higher (its largest move is P's 0.25 Å); O5, 0.05 eV higher (its largest move is P's 0.30 Å and its shortest new contact is P–V at 2.77 Å); O2, 0.23 eV higher; O3, 0.49 eV higher; O7, 0.53 eV higher.", "The remaining notes are on the crystal's structure and ground state.", "The magnetic order is undecided, since the lowest states are too close to rank with confidence.", "The gap depends on the order: in r²SCAN+U and on the same k-points, another state, with opposed spins and no net moment, has a gap that is 0.07 eV wider."]}, "run_times": {"this_property": ["The learned potential PET-OMat, relaxations of a supercell with a vacancy (83 atoms, 7 defect positions): 1.9 min on 16 vCPUs (Intel Xeon).", "r²SCAN+U relaxation in a fixed cell, 21 runs (8 k-points, spin-polarised): from 64 s (84 atoms, 6 steps) to 3.2 min (83 atoms, 8 steps) on 16 vCPUs (AMD EPYC), summing to 44 min.", "r²SCAN+U single point, 6 runs (spin-polarised): from 9 s (21 atoms, 32 k-points) to 98 s (83 atoms, 18 k-points) on 16 vCPUs (AMD EPYC), summing to 6.2 min.", "r²SCAN+U relaxation in a fixed cell, with its SCF unconverged (83 atoms, 8 k-points, spin-polarised): 8.4 min on 16 vCPUs (AMD EPYC).", "r²SCAN+U relaxation in a fixed cell (83 atoms, 8 k-points, spin-polarised, 10 steps): 48 min on 32 vCPUs (AMD EPYC).", "Together these used 42 vCPU-hours.", "Its runs, timed or not, include those on the perfect crystal, but not any shared ones behind its element's energy."]}}